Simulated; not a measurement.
{"formula": "BaRhGa", "space_group": "P2_13", "property": "optical response and colour of a metal", "method": {"name": "r²SCAN", "program": "dft", "known_error": "In our tests on 21 metals, its reflectance near 633 nm missed the measured one by 4 percentage points in the median, but by 19 to 28 in copper, TiN and AuAl₂, and in an earlier test by 38 in VN."}, "notes": ["The spectrum is that of independent particles, without local fields or spin–orbit coupling. The free electrons' damping isn't calculated, but taken as 0.1 eV. The transitions between bands are smeared by 0.1 eV, and their lifetimes, which would smooth peaks and dips, are left out.", "A reflectance is a flat surface's at normal incidence, and the colour is that of its mirror reflection in daylight. They and ε are means over polarisations. The film is free-standing and has that mean ε, and the sunlight is AM1.5G. The sphere is far smaller than the wavelength, and a value for a range is a mean over photon energy. The dip is the lowest clear local minimum from 390 to 750 nm, and its place is only rough.", "The lowest plasmon is taken as the first energy at which ε₁ rises through zero with an ε₂ under 2, or under 5 if that zero is sharp. The strongest peak of energy loss can lie far higher. Over 8 eV ε₁ often grazes zero, so the plasmon can be many eV wide, and another zero could have counted. Its energy hasn't been tested against measurement."], "structure": {"cell": {"a": 6.791}, "sites": [["Ba", "4a", 0.0912, 0.0912, 0.0912], ["Rh", "4a", 0.8347, 0.8347, 0.8347], ["Ga", "4a", 0.4002, 0.4002, 0.4002]], "relaxed_in": "r²SCAN", "starting_structure": "a calculated one from the Alexandria database"}, "values": {"unscreened_plasma_energy_of_free_electrons_eV": 1.96, "lowest_plasmon_eV": 10.86, "interband_onset_eV": null, "reflectance_percent": {"450 nm": 49, "550 nm": 54, "633 nm": 53, "650 nm": 52}, "permittivity_at_633_nm": {"ε1": 0.36, "ε2": 20}, "dip_in_reflectance": {"wavelength_nm": 400, "reflectance_percent": 39}, "interband_ε2": {"0.5 eV": 85, "0.75 eV": 26, "1 eV": 19, "1.25 eV": 20, "1.5 eV": 19, "2 eV": 19, "3 eV": 7.2, "5 eV": 3.7}, "colour_CIELAB": {"L*": 78, "a*": -2, "b*": 5, "C*": 5}, "sunlight_absorbed_by_an_opaque_piece_percent": 47, "daylight_through_a_10_nm_film_percent": 28, "absorption_of_a_small_sphere_in_water_um2_per_um3": {"400 to 700 nm": 22, "700 to 1350 nm": 6.6}, "mean_interband_ε2_from_800_to_2500_nm": 28}, "ground_state": {"method": "r²SCAN", "program": "dft", "energy_above_hull_meV_per_atom": 59, "magnetic_order": "none"}, "notes_on_the_results": {"notes": ["The mean ε₁ first rises through zero at 0.20 eV, but with an ε₂ of 119 that is too damped to count as a plasmon. The lowest zero that is sharp, or has little loss, is the plasmon at 10.86 eV.", "Up to 8 eV, the mean ε₂ of the transitions between bands has a local peak of 5.0 at 6.6 eV. It is already over 1 at 0.3 eV, the lowest energy that is looked at, so no onset is given. A clear window, in which it stays under 1 just above the plasmon, is looked for only where the plasmon lies under 5 eV.", "Between 0.5 and 5 eV, a small sphere of it in water absorbs with its most prominent peak at 4.44 eV, where its cross-section for each volume is 94 μm² per μm³ and ε is −1.5 + 4.0i. The sphere's plasmon needs ε₁ near −3.5 and a small ε₂.", "The remaining notes are on the crystal's structure and ground state.", "The crystal lies 59 meV per atom above another structure of this formula, one from OQMD in space group P4/nmm."]}, "run_times": {"this_property": ["r²SCAN single point with independent-particle optics (12 atoms, 250 k-points, 208 bands, k·p interpolation between the k-points): 3.6 min on 4 vCPUs (Intel Xeon)."]}}